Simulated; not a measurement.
{"material": "amorphous SiO₂/largely crystalline HfO₂ with an oxide layer of 50% Ra and 50% Yb", "family": "dipole layers between amorphous silica and largely crystalline hafnia", "design": {"dopant": "Yb", "codopant": "Ra", "share": 50}, "added_cations_1e14_per_cm2": {"Ra": 3.63, "Yb": 3.63}, "method": "Learned potentials made this structure. NEP89 quenched the two films, and PET-MAD relaxed them, and then, with every mass set to 25 u, melted the middle of the stack at 5000 K, held it at 3200 K for 4.5 ps, cooled it to 1400 K in 9 ps and then to 100 K, and relaxed it. r²SCAN in VASP at 420 eV (PAW, Γ point, dipole correction) then relaxed it for up to 12 steps, towards 0.12 eV/Å. Atoms tagged 0 stayed where the potentials put them, and those tagged 2 moved as one body. A threshold shift is the vacuum step of a blank, which is the same stack with a layer of HfO₂, less this stack's. The learned potential is poor for open 4f shells, so it melted Lu in place of Yb, and only the DFT relaxation tells the two apart. There Yb is trivalent, with its 4f electrons held in the core, so their levels are left out of the gap. Our DFT code has no PAW file of Eu, Gd or Yb with 4f in the core, so VASP calculated these cells. The undoped ones are our DFT code's.", "check_against_measurements": "This method missed its check: for six elements, differences between mean shifts were 0.32 V off, where 0.25 was allowed and predicting no change gives 0.44. That supports a large change's direction, and not its size. The other quantities are unchecked. No measured shift was compared for Ra. No measured shift was compared for Yb.", "limits": "There is no silicon channel, gate metal or fixed charge, and the layer was put at the interface by hand. The potentials have no explicit long-range electrostatics. PET-MAD's energies favour large dipoles more than r²SCAN's do, so it probably exaggerates differences between layers. The slab's free faces can set its gap. The melt's height is fixed by an assumed volume for each oxide, which the added thickness mostly repeats.", "note": "This is one small glass. Its step scatters from glass to glass by 0.6 to 1.2 V, depending on the layer, so only the mean of many is a prediction. A state's shares are of its weight inside VASP's PAW spheres, and another division would give other shares.", "zero_of_the_shifts": "The blank only adds HfO₂ to HfO₂, which should shift nothing, yet its vacuum step lies 0.26 ± 0.05 V from that of the stack with no layer, for an unknown cause. So the zero of these shifts is unsure by about that much, and those from the blank were mostly more negative than the measured ones.", "threshold_shift_of_all_cells_V": {"mean": -0.791, "standard_error": 0.085, "cells": 128, "mean_from_the_stack_with_no_layer": -0.526}, "r2SCAN": {"vacuum_step_hafnia_less_silica_eV": -1.684, "slab_gap_eV": 4.018, "highest_filled_state_shares": {"O": 0.98, "Si": 0.02, "Hf": 0.0, "Yb": 0.0, "Ra": 0.0}, "lowest_empty_state_shares": {"O": 0.15, "Si": 0.0, "Hf": 0.85, "Yb": 0.0, "Ra": 0.0}, "threshold_shift_V": -0.17, "largest_force_left_eV_per_angstrom": 0.225, "dopants": {"Ra": {"effective_coordination_number": 6.89, "oxygen_bond_angstrom": 2.854, "share_of_its_oxygens_on_Si": 0.59, "share_of_its_oxygens_on_Hf": 0.45}, "Yb": {"effective_coordination_number": 5.53, "oxygen_bond_angstrom": 2.219, "share_of_its_oxygens_on_Si": 0.37, "share_of_its_oxygens_on_Hf": 0.58}}, "Si_O_Si_bridges": 43, "oxygens_on_one_Si": 10, "O_O_bonds": 0}, "structure_from_the_learned_potentials": {"cell_angstrom": [10.5, 10.5, 29.0], "elements": "O O O O O O O O O O Si O O Si O Si O Si Si Si O O Si O Si Si O O O O O O O O O Si Si Si Si O O O O Si Si Si Si O O O O O O Si O Si Si Si O Si Si O O O Si O O O O O O O Hf O O Hf O O O Hf Hf O Hf O Hf Hf Hf Hf O Hf O O Hf O O O Hf Hf Hf O O O O O O O O O O O O Hf Hf O Hf Hf O O O Hf O O Hf O O O O O Hf O O O O O O Hf O O Hf O O O O Hf O O O O Yb O O O O O O Ra Ra Yb Yb Yb Ra Ra", "tags": "000000101001100110010111001110000001011111110011010100101011101010111111111211222211112211212122112222211112221211221211111121212122122122112222111111111111111111", "positions_angstrom": [[5.554, 1.892, 6.0], [6.562, 4.452, 5.492], [10.26, 9.547, 7.438], [0.335, 1.472, 8.556], [4.855, 10.169, 7.365], [3.696, 0.195, 5.024], [8.353, 6.502, 12.321], [0.95, 10.071, 5.111], [8.858, 9.25, 13.698], [6.982, 8.707, 7.466], [5.445, 3.518, 6.294], [5.46, 3.054, 13.952], [2.515, 0.157, 11.918], [2.313, 3.588, 5.928], [0.058, 5.784, 7.703], [3.751, 7.634, 9.67], [2.985, 5.192, 11.698], [0.138, 5.9, 6.089], [1.889, 1.726, 8.16], [6.384, 4.25, 13.364], [4.656, 7.613, 8.27], [6.615, 9.564, 12.304], [2.405, 10.21, 13.484], [9.717, 3.488, 8.52], [2.177, 0.62, 5.484], [10.296, 10.442, 8.766], [7.5, 3.275, 9.345], [3.205, 9.15, 9.824], [9.345, 2.397, 10.976], [8.821, 9.131, 5.407], [3.919, 3.954, 5.836], [5.776, 3.847, 7.884], [0.394, 7.495, 5.739], [2.238, 0.575, 7.092], [6.264, 9.827, 5.224], [7.127, 9.265, 10.719], [7.304, 8.705, 5.852], [2.285, 10.372, 10.33], [10.248, 4.905, 9.012], [2.608, 6.544, 9.447], [8.761, 0.751, 8.95], [6.669, 5.572, 10.048], [3.658, 9.523, 14.279], [1.822, 5.837, 10.695], [7.601, 5.665, 5.934], [6.919, 4.729, 8.688], [8.939, 2.687, 12.52], [7.668, 3.718, 12.54], [7.612, 5.646, 7.557], [2.107, 0.941, 14.513], [9.173, 5.46, 5.488], [10.128, 3.125, 13.494], [2.057, 3.175, 7.475], [10.387, 9.056, 5.895], [0.735, 9.891, 9.978], [5.102, 0.3, 5.88], [4.174, 6.168, 12.288], [5.566, 8.991, 8.23], [1.017, 4.632, 10.003], [8.139, 10.227, 12.662], [8.85, 2.379, 9.399], [7.103, 7.134, 5.397], [6.855, 4.902, 14.821], [1.957, 2.213, 5.062], [7.963, 6.342, 10.759], [1.336, 4.87, 5.578], [5.947, 9.641, 9.688], [7.644, 7.844, 10.239], [0.981, 6.905, 11.498], [9.207, 5.725, 9.935], [2.664, 1.256, 9.534], [8.293, 1.255, 13.156], [4.632, 2.805, 18.494], [8.048, 2.426, 16.233], [8.302, 6.815, 20.204], [1.267, 7.112, 22.444], [4.702, 8.942, 16.756], [5.541, 5.324, 12.502], [8.266, 5.747, 23.92], [10.017, 4.447, 23.548], [4.769, 1.863, 22.447], [4.769, 5.744, 23.916], [9.979, 5.379, 19.82], [8.282, 1.148, 20.207], [1.205, 2.994, 18.226], [8.301, 7.814, 18.229], [6.515, 9.696, 23.546], [6.519, 4.451, 23.547], [0.656, 6.554, 14.543], [6.338, 0.244, 19.868], [6.515, 8.224, 22.154], [1.083, 3.099, 16.29], [1.266, 1.862, 22.448], [1.247, 6.859, 20.272], [1.265, 8.552, 23.969], [8.264, 0.494, 23.923], [4.951, 8.014, 18.495], [10.172, 0.29, 19.833], [10.014, 9.698, 23.547], [3.018, 2.973, 22.162], [10.017, 2.974, 22.16], [8.264, 8.553, 23.966], [4.77, 3.304, 23.973], [4.805, 6.844, 20.303], [10.153, 6.675, 18.181], [6.869, 9.127, 18.869], [4.793, 4.301, 19.966], [4.763, 0.494, 23.919], [10.017, 8.223, 22.157], [3.016, 8.225, 22.157], [3.039, 4.064, 18.181], [8.266, 7.112, 22.441], [3.002, 5.48, 19.787], [2.899, 1.353, 18.171], [4.766, 7.112, 22.442], [3.018, 4.447, 23.549], [1.255, 1.611, 20.308], [1.267, 5.743, 23.917], [8.127, 4.237, 19.971], [6.49, 5.415, 19.84], [4.5, 9.622, 19.652], [1.265, 4.355, 19.917], [1.163, 8.042, 18.482], [3.041, 7.028, 18.346], [8.267, 3.304, 23.973], [6.346, 1.494, 18.404], [10.014, 5.695, 21.961], [10.16, 1.467, 18.24], [8.267, 1.861, 22.448], [4.662, 1.62, 20.302], [1.266, 3.301, 23.976], [3.009, 0.446, 21.962], [9.922, 4.061, 18.209], [3.017, 5.696, 21.962], [10.012, 0.445, 21.963], [2.943, 0.379, 19.93], [4.766, 8.552, 23.97], [6.514, 0.446, 21.962], [6.276, 3.14, 15.89], [6.238, 3.971, 17.759], [1.264, 0.493, 23.921], [6.518, 5.696, 21.959], [6.519, 2.974, 22.159], [3.015, 9.699, 23.547], [8.279, 7.736, 16.316], [3.755, 6.696, 13.751], [1.454, 9.563, 19.777], [4.649, 2.091, 16.418], [2.31, 7.761, 14.978], [8.543, 10.051, 11.087], [4.464, 7.289, 11.121], [1.784, 8.998, 16.756], [1.236, 9.08, 13.629], [6.459, 6.65, 18.211], [9.755, 9.225, 18.614], [2.325, 3.497, 14.035], [6.359, 7.869, 14.62], [10.198, 7.57, 12.959], [8.231, 2.663, 18.474], [3.521, 0.17, 16.258], [10.019, 0.565, 15.6], [9.474, 5.022, 15.698]]}, "structure_after_r2SCAN": {"cell_angstrom": [10.5, 10.5, 29.0], "elements": "O O O O O O O O O O Si O O Si O Si O Si Si Si O O Si O Si Si O O O O O O O O O Si Si Si Si O O O O Si Si Si Si O O O O O O Si O Si Si Si O Si Si O O O Si O O O O O O O Hf O O Hf O O O Hf Hf O Hf O Hf Hf Hf Hf O Hf O O Hf O O O Hf Hf Hf O O O O O O O O O O O O Hf Hf O Hf Hf O O O Hf O O Hf O O O O O Hf O O O O O O Hf O O Hf O O O O Hf O O O O Yb O O O O O O Ra Ra Yb Yb Yb Ra Ra", "tags": "000000101001100110010111001110000001011111110011010100101011101010111111111211222211112211212122112222211112221211221211111121212122122122112222111111111111111111", "positions_angstrom": [[5.554, 1.892, 6.0], [6.562, 4.452, 5.492], [10.26, 9.547, 7.438], [0.335, 1.472, 8.556], [4.855, 10.169, 7.365], [3.696, 0.195, 5.024], [8.274, 6.467, 12.275], [0.95, 10.071, 5.111], [8.884, 9.13, 13.615], [6.982, 8.707, 7.466], [5.445, 3.518, 6.294], [5.368, 2.802, 13.758], [2.49, 0.116, 11.878], [2.313, 3.588, 5.928], [0.058, 5.784, 7.703], [3.716, 7.581, 9.641], [2.916, 5.047, 11.569], [0.138, 5.9, 6.089], [1.889, 1.726, 8.16], [6.282, 4.035, 13.232], [4.656, 7.613, 8.27], [6.649, 9.466, 12.216], [2.387, 10.029, 13.388], [9.649, 3.45, 8.37], [2.177, 0.62, 5.484], [10.296, 10.442, 8.766], [7.496, 3.272, 9.34], [3.209, 9.109, 9.813], [9.36, 2.343, 10.882], [8.821, 9.131, 5.407], [3.919, 3.954, 5.836], [5.776, 3.847, 7.884], [0.394, 7.495, 5.739], [2.238, 0.575, 7.092], [6.264, 9.827, 5.224], [7.161, 9.196, 10.638], [7.304, 8.705, 5.852], [2.296, 10.344, 10.291], [10.192, 4.838, 8.943], [2.562, 6.507, 9.384], [8.749, 0.724, 8.89], [6.607, 5.55, 10.038], [3.659, 9.341, 14.131], [1.768, 5.743, 10.595], [7.601, 5.665, 5.934], [6.919, 4.729, 8.688], [8.896, 2.574, 12.416], [7.616, 3.589, 12.445], [7.612, 5.646, 7.557], [2.07, 0.717, 14.463], [9.173, 5.46, 5.488], [10.075, 2.988, 13.401], [2.057, 3.175, 7.475], [10.387, 9.056, 5.895], [0.746, 9.876, 9.949], [5.102, 0.3, 5.88], [4.105, 5.986, 12.191], [5.566, 8.991, 8.23], [0.974, 4.532, 9.893], [8.171, 10.098, 12.575], [8.832, 2.35, 9.32], [7.103, 7.134, 5.397], [6.673, 4.672, 14.718], [1.957, 2.213, 5.062], [7.928, 6.294, 10.712], [1.336, 4.87, 5.578], [5.963, 9.643, 9.67], [7.644, 7.777, 10.119], [0.884, 6.761, 11.42], [9.139, 5.603, 9.895], [2.678, 1.241, 9.52], [8.279, 1.135, 13.029], [4.377, 2.484, 18.316], [7.788, 2.168, 16.071], [8.01, 6.428, 19.988], [0.982, 6.698, 22.194], [4.319, 8.459, 16.499], [5.467, 5.131, 12.375], [7.982, 5.332, 23.67], [9.732, 4.033, 23.299], [4.484, 1.449, 22.197], [4.484, 5.329, 23.666], [9.704, 5.023, 19.589], [7.999, 0.769, 19.972], [0.945, 2.653, 18.068], [8.031, 7.45, 18.011], [6.23, 9.282, 23.296], [6.235, 4.036, 23.297], [0.712, 6.381, 14.509], [6.061, -0.127, 19.612], [6.231, 7.809, 21.904], [0.886, 2.795, 16.167], [0.981, 1.447, 22.198], [0.976, 6.505, 20.058], [0.981, 8.138, 23.719], [7.98, 0.08, 23.674], [4.677, 7.641, 18.254], [9.903, -0.08, 19.596], [9.73, 9.283, 23.297], [2.733, 2.558, 21.913], [9.732, 2.559, 21.911], [7.979, 8.139, 23.716], [4.486, 2.889, 23.724], [4.517, 6.474, 20.061], [9.881, 6.324, 17.99], [6.575, 8.776, 18.596], [4.516, 3.939, 19.797], [4.479, 0.08, 23.669], [9.732, 7.809, 21.907], [2.732, 7.81, 21.907], [2.787, 3.73, 18.015], [7.982, 6.697, 22.192], [2.727, 5.135, 19.559], [2.68, 1.039, 17.978], [4.481, 6.697, 22.192], [2.733, 4.033, 23.299], [0.996, 1.238, 20.091], [0.983, 5.328, 23.667], [7.853, 3.874, 19.767], [6.222, 5.022, 19.576], [4.218, 9.276, 19.357], [1.0, 4.016, 19.722], [0.88, 7.717, 18.264], [2.747, 6.669, 18.124], [7.983, 2.89, 23.724], [6.056, 1.131, 18.174], [9.729, 5.28, 21.712], [9.917, 1.115, 18.042], [7.982, 1.446, 22.199], [4.39, 1.241, 20.086], [0.981, 2.887, 23.727], [2.724, 0.031, 21.712], [9.666, 3.696, 18.043], [2.732, 5.282, 21.713], [9.728, 0.031, 21.714], [2.671, 0.009, 19.695], [4.482, 8.137, 23.72], [6.229, 0.031, 21.713], [6.066, 2.931, 15.728], [6.005, 3.661, 17.667], [0.979, 0.078, 23.671], [6.234, 5.281, 21.709], [6.235, 2.56, 21.91], [2.73, 9.284, 23.297], [8.093, 7.379, 16.131], [3.702, 6.462, 13.674], [1.182, 9.212, 19.566], [4.426, 1.886, 16.238], [2.358, 7.58, 14.97], [8.603, 9.933, 11.003], [4.403, 7.175, 11.091], [1.566, 8.794, 16.679], [1.253, 8.871, 13.517], [6.189, 6.304, 17.991], [9.465, 8.839, 18.474], [2.23, 3.342, 13.923], [6.263, 7.628, 14.334], [10.207, 7.413, 12.971], [7.985, 2.31, 18.256], [3.377, -0.051, 16.095], [9.974, 0.482, 15.38], [9.384, 4.756, 15.534]]}, "run_times": ["melt and quench of 2 cells with the learned potential PET-MAD, 64 runs (162 atoms): 2,057 to 6,083 s each on 4 vCPUs (AMD EPYC, Intel Xeon).", "r²SCAN relaxation in VASP, 128 runs (162 atoms): 1,213 to 7,098 s each on 16 vCPUs (AMD EPYC, Intel Xeon).", "HSE06 single point in VASP, 4 runs (162 atoms): 1,849 to 2,240 s each on 16 vCPUs (AMD EPYC, Intel Xeon)."]}